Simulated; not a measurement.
{"material": "amorphous Fe₇₃Cr₁₆B₁₁", "nominal_atomic_percent": {"B": 11.0, "Cr": 16.0, "Fe": 73.0}, "how_its_cells_were_made": "The learned potential PET-OMat-S 1.0 cooled 4 melts of about 100 atoms (starting temperature 2400 to 2700 K) at 65 to 75 K/ps, with its pressure corrected to DFT's, to 45% of their starting temperature, and then to 300 K in a few ps. VASP, in r²SCAN at one k-point, with collinear spin from a ferromagnetic start, then relaxed each glass's atoms and volume at 0 K. So fast a quench leaves more disorder than a real glass has, and the composition may really crystallise or unmix.", "cell": "Number 2 of 4. One cell's values scatter about the glass's.", "atoms_in_the_cell": {"B": 12, "Cr": 16, "Fe": 74}, "structure": {"method": "A learned potential's quench, relaxed in r²SCAN by VASP.", "cubic_cell_side_angstrom": 10.525, "positions_angstrom": {"B": [[6.33, 4.28, 9.05], [4.8, 9.72, 3.8], [3.54, 9.16, 0.69], [6.99, 6.57, 5.22], [7.11, 0.13, 2.1], [0.93, 8.98, 2.32], [1.0, 1.52, 6.64], [10.03, 9.5, 5.1], [10.12, 4.69, 2.48], [0.36, 3.01, 9.28], [6.72, 9.53, 6.68], [1.33, 9.28, 8.65]], "Cr": [[8.74, 3.34, 8.39], [3.37, 3.41, 3.9], [8.1, 8.36, 5.16], [4.87, 8.45, 7.56], [1.13, 7.13, 9.53], [5.65, 5.76, 6.73], [5.85, 3.65, 2.48], [8.15, 1.94, 1.85], [8.8, 7.77, 9.39], [7.09, 4.56, 4.74], [10.23, 7.8, 7.71], [8.88, 9.7, 6.87], [0.36, 6.69, 2.74], [7.32, 10.24, 8.72], [7.84, 7.37, 1.53], [2.38, 4.0, 8.65]], "Fe": [[10.04, 3.45, 0.65], [9.18, 3.39, 5.75], [7.49, 3.58, 0.15], [3.08, 1.99, 6.6], [8.46, 0.15, 3.85], [1.66, 1.5, 2.26], [5.19, 0.66, 7.18], [2.33, 5.98, 3.95], [2.16, 8.1, 7.17], [9.85, 1.31, 7.96], [10.49, 7.29, 5.3], [3.36, 8.12, 9.51], [6.94, 3.63, 6.92], [6.19, 0.07, 5.07], [6.04, 1.45, 0.53], [1.49, 9.55, 0.28], [6.42, 2.16, 8.86], [7.95, 9.66, 0.62], [3.54, 6.95, 5.72], [7.61, 2.35, 4.32], [1.34, 2.42, 4.81], [5.82, 1.22, 3.13], [9.96, 0.01, 1.72], [5.13, 9.99, 1.71], [9.86, 1.15, 5.49], [3.6, 1.0, 4.12], [2.39, 7.47, 1.55], [5.31, 2.61, 5.42], [0.61, 3.47, 7.1], [1.12, 5.39, 0.74], [3.95, 2.27, 1.79], [9.57, 8.63, 3.23], [5.34, 6.16, 9.08], [10.19, 8.13, 0.85], [3.13, 0.66, 0.33], [4.17, 7.69, 3.39], [2.22, 3.1, 0.27], [5.66, 8.14, 5.2], [3.92, 5.28, 2.06], [0.95, 10.02, 6.61], [6.47, 8.03, 9.82], [3.36, 5.73, 10.35], [0.28, 4.76, 4.66], [4.79, 5.32, 4.47], [8.81, 5.76, 6.54], [1.15, 5.82, 6.81], [8.1, 4.47, 2.39], [7.22, 7.61, 7.38], [4.93, 7.57, 1.04], [3.29, 6.14, 7.93], [2.9, 9.78, 2.61], [7.62, 1.3, 6.62], [1.72, 8.4, 4.25], [8.8, 6.1, 3.94], [6.28, 6.38, 3.05], [0.77, 0.06, 3.88], [1.54, 3.97, 2.55], [4.69, 3.7, 7.78], [4.83, 3.71, 10.45], [3.02, 4.49, 6.04], [10.02, 9.88, 9.43], [9.19, 5.65, 0.56], [3.48, 9.6, 5.52], [8.6, 1.42, 10.05], [0.47, 1.33, 0.1], [10.03, 2.5, 3.23], [6.31, 5.55, 0.62], [7.78, 5.7, 8.88], [6.74, 8.93, 3.11], [3.98, 1.83, 9.09], [1.61, 1.39, 8.61], [5.04, 10.0, 9.81], [10.26, 5.16, 8.9], [3.14, 10.2, 8.11]]}}, "density": {"method": "The volume that VASP's r²SCAN gave after the learned potential's quench.", "known_error": "Against 31 measured amorphous metals it was 3% high on average, and its root-mean-square error in a change was 9%.", "g_per_cm3": 7.26}}